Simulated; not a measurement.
{"formula": "BaRuSbO6", "space_group": "P312", "property": "lattice thermal conductivity", "of": {"temperature_K": 300}, "method": {"name": "the phonons' Boltzmann equation with three-phonon, four-phonon and isotope scattering but none by spins, and wave-like tunnelling between branches, on forces from r²SCAN", "program": "The DFT code, phono3py 4.13 and FourPhonon 1.3, with our own scripts for the force constants", "known_error": "In our test of r²SCAN near 300 K on 44 crystals that are bonded in three dimensions, it lay typically 13% above single crystals' measured values and 50% above polycrystals', and one in ten was off by a factor of 2. None of those was a metal or a magnet, or held hydrogen."}, "notes": ["The crystal is taken as perfectly ordered, and any mixing of its elements on one kind of site, as in a solid solution, would usually lower the conductivity, and greatly if their masses differ widely.", "The conductivity is a mean over directions, for the perfect lattice as it is at 0 K, whether or not that survives to this temperature.", "The force constants were fitted to the forces in 78 randomly displaced supercells, with Born charges found by perturbation theory with PBEsol+U, on the crystal as relaxed in that, with a U of 3.5 eV on Ru.", "The strongest bonds set the cubic forces' share, which says little of a loosely held atom.", "The carriers' medians are weighted by the heat that each mode carries, and that of the free path needn't be the product of the other two. These medians follow whichever modes still carry the heat, so more scattering can raise them.", "The carriers' speed along a direction is only its part that way, and the figures that name no direction are of the mean.", "Branches are counted from the lowest at each wavevector.", "The phonons' mesh has 1,089 wavevectors, and a listed mode's share of the heat is that of all its equivalent wavevectors together. The modes nearest Γ also stand for the longer waves that the mesh misses, so their shares, and those of the lowest frequencies, depend on the mesh.", "Tunnelling between branches is in the conductivity, and is left out of the shares of the heat and of the medians.", "The heat capacity and the diffusivity too are the vibrations' alone.", "Wavevectors q are in the reciprocal axes of the conventional cell.", "The values leave out spin–orbit coupling.", "The remaining notes are on the crystal's structure and ground state.", "The magnetic orders were compared without spin–orbit coupling, which is strong on Ru, and can change which is lowest.", "r²SCAN can choose the wrong magnetic order, or give one to a crystal that really has none."], "caution": "The crystal's structure or ground state is in some doubt; see the notes after the results.", "structure": {"cell": {"a": 5.273, "c": 5.782}, "sites": [["Ba", "1a", 0, 0, 0], ["Ru", "1d", "1/3", "2/3", 0.5], ["Sb", "1f", "2/3", "1/3", 0.5], ["O", "6l", 0.0054, 0.3849, 0.6901]], "relaxed_in": "r²SCAN", "starting_structure": "a calculated one from the Alexandria database"}, "values": {"conductivity_W_per_m_K": 6.4, "conductivity_by_axis_W_per_m_K": {"a": 7.9, "b": 7.9, "c": 3.5}, "isotopically_pure_conductivity_W_per_m_K": 6.5, "conductivity_in_100_nm_grains_W_per_m_K": 4.8, "conductivity_by_axis_within_one_100_nm_grain_W_per_m_K": {"a": 6.0, "b": 6.0, "c": 2.4}, "frequency_below_which_heat_is_carried_in_100_nm_grains_cm-1": {"50%": 80, "90%": 271}, "percent_of_heat_by_the_lowest_three_branches_in_100_nm_grains": 57, "lattice_thermal_diffusivity_mm2_per_s": 3.2, "isochoric_heat_capacity_MJ_per_m3_K": 2.03, "heat_carriers": {"median_free_path_nm": 22, "median_speed_km_per_s": 2.5, "median_lifetime_ps": 11, "percent_of_heat_capacity_that_carries_half_the_heat": 3.4}, "heat_carriers_along_the_best_direction": {"median_speed_km_per_s": 2.0, "median_lifetime_ps": 10, "percent_of_heat_capacity_that_carries_half_the_heat": 2.3}, "heat_carriers_along_the_worst_direction": {"median_speed_km_per_s": 1.5, "median_lifetime_ps": 13, "percent_of_heat_capacity_that_carries_half_the_heat": 0.74}, "frequency_below_which_heat_is_carried_cm-1": {"50%": 66, "90%": 256}, "percent_of_heat_by_frequency_cm-1": {"0 to 50": 33, "50 to 100": 38, "100 to 150": 8, "150 to 200": 8, "200 to 250": 3, "250 to 300": 7, "over 300": 4}, "percent_of_heat_by_branch": {"1": 19, "2": 21, "3": 26, "4": 4, "5": 3, "6": 5, "7 to 27": 22}, "modes_that_carry_the_most_heat": [{"branch": 3, "at": "q = (1/11, 0, 0)", "equivalent_wavevectors": 6, "frequency_cm-1": 40, "speed_km_per_s": 5.8, "lifetime_ps": 44, "percent_of_heat": 6.7}, {"branch": 2, "at": "q = (1/11, 0, 1/9)", "equivalent_wavevectors": 12, "frequency_cm-1": 25, "speed_km_per_s": 2.7, "lifetime_ps": 54, "percent_of_heat": 3.1}, {"branch": 3, "at": "q = (1/11, 0, 1/9)", "equivalent_wavevectors": 12, "frequency_cm-1": 47, "speed_km_per_s": 5.2, "lifetime_ps": 13, "percent_of_heat": 2.8}, {"branch": 3, "at": "q = (0, 0, 1/9)", "equivalent_wavevectors": 2, "frequency_cm-1": 28, "speed_km_per_s": 4.3, "lifetime_ps": 74, "percent_of_heat": 2.3}, {"branch": 1, "at": "q = (1/11, 0, 1/9)", "equivalent_wavevectors": 12, "frequency_cm-1": 24, "speed_km_per_s": 3.1, "lifetime_ps": 19, "percent_of_heat": 1.5}, {"branch": 3, "at": "q = (1/11, 1/11, 0)", "equivalent_wavevectors": 6, "frequency_cm-1": 66, "speed_km_per_s": 4.7, "lifetime_ps": 18, "percent_of_heat": 1.3}, {"branch": 2, "at": "q = (1/11, 1/11, 0)", "equivalent_wavevectors": 6, "frequency_cm-1": 34, "speed_km_per_s": 3.0, "lifetime_ps": 37, "percent_of_heat": 1.1}, {"branch": 2, "at": "q = (1/11, 0, 0)", "equivalent_wavevectors": 6, "frequency_cm-1": 22, "speed_km_per_s": 3.3, "lifetime_ps": 21, "percent_of_heat": 1.0}], "heat_capacity_weighted_anharmonic_linewidth_percent_of_frequency": 1.1, "cubic_forces_at_classical_thermal_displacements_percent_of_harmonic": 14, "four_phonon_percent_of_heat_carrying_phonons_scattering": 7, "tunnelling_percent_of_conductivity": 2}, "ground_state": {"method": "r²SCAN", "program": "dft", "energy_above_hull_meV_per_atom": 26, "magnetic_order": "antiferromagnetic"}, "notes_on_the_results": {"notes": ["The forces are those of the antiferromagnetic state that was calculated, at 0 K. Its spins then have less symmetry than the crystal, so the fit averages the force constants over their domains, and misses the harmonic forces by 0.9%. Heat that the spins carry is left out, and so is their scattering of phonons. That scattering would lower the lattice's part, above all where the spins are disordered. In our test at 300 K, MnF₂, MnO and MnTe, and NiO and Fe₂O₃ with a U, came out at 0.7 to 1.4 times their measured conductivities, but Cr₂O₃ at 3.4 times.", "The conductivity would be 8% higher without four-phonon scattering, and unchanged in the relaxation-time approximation.", "Our own correction for the longest sound waves, which phono3py's mesh samples poorly, gives 8% of the conductivity.", "The grains' walls are taken to scatter every phonon. The conductivity in grains includes 0.15 W/(m K) of tunnelling, which was calculated again with the walls' scattering added to the modes' widths. The values by axis within one grain include tunnelling.", "By the fitted force constants, the lowest optical mode at Γ is 92 cm⁻¹, moving the atoms mostly perpendicular to c, with 70% of its kinetic energy on Ba and 11% on Sb; and the lowest mode of the waves that double the cell, at L, is 41 cm⁻¹, moving the atoms mostly perpendicular to c, with 48% of its kinetic energy on Ba, 20% on O, 18% on Sb and 14% on Ru. A mode can be low because its atoms are heavy, so these shares needn't show which atom is held most loosely.", "A separate calculation of its harmonic spectrum, by frozen waves, found no imaginary mode at its own wavevectors.", "The remaining notes are on the crystal's structure and ground state.", "A non-collinear magnetic order, of which none was calculated, is likely to be lower.", "Without a U, the gap in r²SCAN of a compound with moments on an open d shell can be several times too narrow."]}, "run_times": {"this_property": ["Drawing of randomly displaced supercells: 2 s on 4 vCPUs (AMD EPYC).", "r²SCAN single point, 82 runs (spin-polarised): from 19 s (54 atoms, 12 k-points) to 66 s (90 atoms, 12 k-points) on 16 vCPUs (AMD EPYC), summing to 48 min.", "PBEsol+U single point (18 atoms, 36 k-points, spin-polarised): 21 s on 4 vCPUs (AMD EPYC).", "PBEsol+U single point (18 atoms, 128 k-points, spin-polarised): 19 s on 16 vCPUs (AMD EPYC).", "PBEsol+U relaxation (18 atoms, 36 k-points, spin-polarised, 6 steps): 15 s on 16 vCPUs (AMD EPYC).", "PBEsol+U single point with band energies, 2 runs (18 atoms, 128 k-points, spin-polarised): 18 s (bands at 10 k-points) and 27 s (bands at 66 k-points) on 16 vCPUs (AMD EPYC).", "PBEsol+U DFPT permittivity and Born charges with their ground state (18 atoms, 90 k-points, further k-points of its own for the field's response, spin-polarised): 63 s on 16 vCPUs (AMD EPYC).", "phono3py and FourPhonon, phonon Boltzmann transport with three-phonon scattering and randomly sampled four-phonon processes, after a fit of force constants to given forces (9 atoms, 1,089 three-phonon q-points): 4.1 min on 16 vCPUs (Intel Xeon).", "Together these used 14 vCPU-hours."]}}